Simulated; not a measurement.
{"material": "amorphous Hf₀.₉Sr₀.₁O₁.₆₃N₀.₁₈ on 4H-SiC", "family": "amorphous insulators on GaN and silicon carbide", "design": {"channel": "4H-SiC", "host": "Hf", "guest": "Sr", "share": 0.1, "nitrogen": 0.1}, "what": "one cell of amorphous Hf₀.₉Sr₀.₁O₁.₆₃N₀.₁₈", "formula": "Hf32Sr4N6O59", "method": "Quenched from the melt with the learned potential PET-MAD, which also gave the vibrations, and relaxed with its cell in r²SCAN (our DFT code). The gap with vibrations is from one snapshot, so its difference from the gap at rest is noisy. A gap is at Γ. It passes over one filled level for every 20 anions, and up to as many empty ones that are spread over fewer than ten atoms. The optical permittivity is from r²SCAN in VASP.", "check_against_measurements": {"summary": "Barriers for holes were compared with 18 photoemission values from three groups, mostly of simple oxides on GaN. A change of insulator within one group's values was 0.63 eV off, against 1.03 eV for predicting no change, but among the metal oxides alone it was hardly better than predicting no change. Barriers for electrons failed the same check (1.6 eV off, no better than no change), and oxynitrides, the interface's own dipole and the other properties are unchecked.", "properties": {"barrier for holes": {"bar": "missed, with an error in a change of 0.63 eV, where 0.5 was allowed and predicting no change gives 1.03", "least_change_taken_as_resolved": "0.65 eV"}}, "failed": {"barrier for electrons": "an error in a change of 1.63 eV, against a bar of 0.50 and 1.60 for predicting no change"}}, "known_limit": "Against 12 measured cases on GaN and SiC, ten of this method's conduction edges were within about 0.8 eV, as often high as low. MgO's was about 3 eV too low, and that of an oxide of Al and Ti 1.5 eV too high. So a change in the barrier for electrons between insulators was no better than predicting none.", "caveats": ["By our own rule, a cell is partly crystallised if its cations' strongest Bragg peak is over half a perfect crystal's. Glassy ones have 0.15 to 0.4 of it, and some lie between.", "The hybrid's gaps of these glasses can miss those of real films by about 2 eV either way. Silica's is 9.9 eV against a measured 8.9 (Afanas'ev and Stesmans, 2000), and MgO's barriers on GaN are 2.3 eV for holes and 0.1 for electrons, against a measured 1.2 and 2.8 (Supardan and colleagues, 2019)."], "quench_ps": 13.8, "partly_crystallised": false, "density_g_cm3": 8.595, "optical_permittivity_zz": 4.189, "gap_ev": {"r2scan": 4.04, "hse06": 5.006, "dielectric_dependent_pbe0": 5.655, "dielectric_dependent_pbe0_with_vibrations": 5.365}, "cations": {"Hf": {"anions_around": 5.906, "median_bond_angstrom": 2.095}, "Sr": {"anions_around": 7.75, "median_bond_angstrom": 2.644}}, "largest_force_left_ev_angstrom": 0.03, "structure_from_learned_potential": {"lattice_angstrom": [[11.112, 0.0, 0.0], [0.0, 11.112, 0.0], [0.0, 0.0, 11.112]], "sites_fractional": [["Hf", 0.8327, 0.063, 0.44], ["Hf", 0.3743, 0.8576, 0.1898], ["O", 0.1627, 0.9049, 0.5992], ["Sr", 0.9815, 0.0051, 0.7289], ["Hf", 0.1475, 0.7305, 0.7268], ["O", 0.3122, 0.0529, 0.7837], ["O", 0.8772, 0.4248, 0.7865], ["Hf", 0.8903, 0.7772, 0.3856], ["O", 0.6561, 0.3582, 0.7862], ["O", 0.5384, 0.4128, 0.5609], ["Hf", 0.4356, 0.5834, 0.2422], ["N", 0.3669, 0.7335, 0.3332], ["O", 0.1052, 0.2918, 0.3265], ["Hf", 0.0093, 0.4797, 0.9209], ["Hf", 0.9584, 0.1722, 0.018], ["Hf", 0.2322, 0.2237, 0.831], ["Sr", 0.4643, 0.1153, 0.3765], ["O", 0.1003, 0.5967, 0.0112], ["O", 0.8511, 0.1799, 0.856], ["O", 0.2386, 0.1422, 0.4576], ["Hf", 0.7364, 0.5878, 0.1492], ["O", 0.2994, 0.2209, 0.2074], ["O", 0.7749, 0.9472, 0.9664], ["O", 0.6928, 0.7279, 0.845], ["O", 0.8799, 0.8864, 0.532], ["O", 0.1564, 0.1753, 0.6687], ["O", 0.9138, 0.7952, 0.7702], ["N", 0.362, 0.3534, 0.765], ["Hf", 0.7136, 0.2643, 0.1941], ["O", 0.5416, 0.2628, 0.2461], ["Hf", 0.5354, 0.8104, 0.4469], ["Hf", 0.9297, 0.5237, 0.625], ["N", 0.7971, 0.1256, 0.1041], ["Hf", 0.6963, 0.121, 0.937], ["Hf", 0.5983, 0.0197, 0.6446], ["O", 0.5442, 0.9038, 0.2637], ["O", 0.5656, 0.0249, 0.05], ["O", 0.3131, 0.9758, 0.0542], ["N", 0.9142, 0.162, 0.5826], ["Hf", 0.4423, 0.282, 0.0947], ["Hf", 0.7036, 0.9418, 0.1486], ["O", 0.6467, 0.0009, 0.4689], ["O", 0.6138, 0.266, 0.0225], ["O", 0.9857, 0.8253, 0.0501], ["Hf", 0.7115, 0.5242, 0.8384], ["O", 0.9291, 0.6258, 0.4813], ["O", 0.5828, 0.8371, 0.6266], ["O", 0.1649, 0.3851, 0.889], ["O", 0.8149, 0.9253, 0.2934], ["O", 0.3575, 0.1941, 0.9633], ["Hf", 0.761, 0.7943, 0.6529], ["O", 0.609, 0.5712, 0.2822], ["Hf", 0.1609, 0.1092, 0.2811], ["Hf", 0.518, 0.2909, 0.6876], ["O", 0.4972, 0.5678, 0.8446], ["O", 0.0464, 0.399, 0.5545], ["Hf", 0.2845, 0.0419, 0.6051], ["O", 0.0376, 0.5894, 0.7563], ["O", 0.5553, 0.1086, 0.8146], ["Hf", 0.333, 0.4883, 0.8861], ["O", 0.071, 0.7885, 0.3389], ["O", 0.1451, 0.8612, 0.8507], ["O", 0.4615, 0.85, 0.8751], ["O", 0.0684, 0.067, 0.1307], ["O", 0.6343, 0.5456, 0.012], ["O", 0.3426, 0.4633, 0.3461], ["O", 0.0145, 0.0822, 0.386], ["Hf", 0.657, 0.5453, 0.5149], ["Hf", 0.8106, 0.2755, 0.6802], ["Hf", 0.8468, 0.7842, 0.9361], ["O", 0.8885, 0.6621, 0.2301], ["O", 0.7496, 0.9703, 0.7214], ["O", 0.2001, 0.6824, 0.5562], ["O", 0.1159, 0.5351, 0.246], ["O", 0.2676, 0.9625, 0.3022], ["N", 0.362, 0.4491, 0.0926], ["O", 0.3874, 0.9154, 0.5075], ["O", 0.6692, 0.1914, 0.6197], ["O", 0.4451, 0.7077, 0.1024], ["O", 0.094, 0.1057, 0.9087], ["Hf", 0.5415, 0.7103, 0.9449], ["Hf", 0.4284, 0.0168, 0.9198], ["Hf", 0.2252, 0.8129, 0.4364], ["Sr", 0.9427, 0.4431, 0.3442], ["O", 0.6996, 0.7675, 0.0873], ["O", 0.8008, 0.4065, 0.5428], ["O", 0.713, 0.7315, 0.4529], ["O", 0.5053, 0.6421, 0.5084], ["N", 0.7448, 0.5999, 0.6652], ["O", 0.7769, 0.2038, 0.3491], ["Hf", 0.1387, 0.9307, 0.0121], ["Hf", 0.0672, 0.6883, 0.1614], ["O", 0.2056, 0.7962, 0.1253], ["Hf", 0.2277, 0.3972, 0.2339], ["O", 0.4478, 0.1374, 0.5982], ["Hf", 0.0719, 0.2247, 0.5135], ["Sr", 0.3368, 0.5166, 0.5689], ["O", 0.7918, 0.4229, 0.1921], ["O", 0.272, 0.6241, 0.7899], ["O", 0.9804, 0.3423, 0.0396], ["O", 0.8533, 0.5904, 0.9644]]}, "structure_after_r2scan": {"lattice_angstrom": [[11.138, -0.044, 0.064], [-0.044, 11.1, 0.099], [0.064, 0.099, 11.081]], "sites_fractional": [["Hf", 0.8331, 0.0631, 0.4401], ["Hf", 0.3751, 0.8578, 0.189], ["O", 0.1631, 0.9036, 0.6002], ["Sr", 0.9804, 0.0052, 0.7304], ["Hf", 0.1453, 0.732, 0.7276], ["O", 0.3127, 0.0539, 0.7846], ["O", 0.8742, 0.4245, 0.7883], ["Hf", 0.8916, 0.7793, 0.3837], ["O", 0.6543, 0.357, 0.785], ["O", 0.5381, 0.4123, 0.5576], ["Hf", 0.4385, 0.5848, 0.2466], ["N", 0.3669, 0.7337, 0.3349], ["O", 0.1046, 0.2902, 0.3267], ["Hf", 0.0082, 0.4787, 0.9209], ["Hf", 0.9565, 0.1675, 0.0184], ["Hf", 0.2323, 0.224, 0.8306], ["Sr", 0.4622, 0.1138, 0.3758], ["O", 0.0978, 0.5932, 0.0132], ["O", 0.8521, 0.1807, 0.8548], ["O", 0.2381, 0.1386, 0.4565], ["Hf", 0.7382, 0.5888, 0.1481], ["O", 0.2995, 0.2215, 0.2081], ["O", 0.7828, 0.9502, 0.9641], ["O", 0.6945, 0.729, 0.8446], ["O", 0.8805, 0.887, 0.5303], ["O", 0.1575, 0.1752, 0.6689], ["O", 0.9167, 0.7939, 0.769], ["N", 0.3618, 0.3553, 0.7627], ["Hf", 0.7131, 0.2653, 0.1928], ["O", 0.5415, 0.2635, 0.245], ["Hf", 0.5357, 0.8129, 0.4479], ["Hf", 0.93, 0.525, 0.6256], ["N", 0.7926, 0.1236, 0.1043], ["Hf", 0.6957, 0.1236, 0.9355], ["Hf", 0.5987, 0.019, 0.6455], ["O", 0.5444, 0.9066, 0.2639], ["O", 0.5667, 0.0221, 0.0458], ["O", 0.3126, 0.9771, 0.0546], ["N", 0.9134, 0.1615, 0.5814], ["Hf", 0.4419, 0.2835, 0.0939], ["Hf", 0.7049, 0.9424, 0.1482], ["O", 0.6452, 0.0014, 0.4685], ["O", 0.615, 0.2673, 0.0213], ["O", 0.9873, 0.823, 0.049], ["Hf", 0.7109, 0.5216, 0.8393], ["O", 0.9278, 0.6272, 0.4813], ["O", 0.5834, 0.8365, 0.6276], ["O", 0.1638, 0.3842, 0.8879], ["O", 0.8154, 0.9263, 0.292], ["O", 0.3581, 0.1962, 0.9629], ["Hf", 0.7609, 0.7936, 0.6526], ["O", 0.6116, 0.5741, 0.2856], ["Hf", 0.1602, 0.1075, 0.2806], ["Hf", 0.518, 0.2901, 0.6857], ["O", 0.4958, 0.5697, 0.8453], ["O", 0.0416, 0.3962, 0.5559], ["Hf", 0.2848, 0.0413, 0.6062], ["O", 0.0374, 0.5873, 0.7573], ["O", 0.5559, 0.111, 0.8131], ["Hf", 0.3314, 0.4888, 0.8852], ["O", 0.072, 0.7886, 0.3386], ["O", 0.1465, 0.8612, 0.8517], ["O", 0.4619, 0.8519, 0.8751], ["O", 0.0671, 0.0643, 0.1322], ["O", 0.6333, 0.5465, 0.0136], ["O", 0.3423, 0.4626, 0.3491], ["O", 0.0141, 0.0806, 0.3875], ["Hf", 0.6575, 0.5473, 0.5136], ["Hf", 0.8106, 0.2765, 0.6772], ["Hf", 0.8475, 0.785, 0.9363], ["O", 0.8887, 0.6619, 0.2311], ["O", 0.7496, 0.9701, 0.7197], ["O", 0.1954, 0.6803, 0.557], ["O", 0.1168, 0.5341, 0.2486], ["O", 0.2676, 0.9614, 0.3013], ["N", 0.3617, 0.4503, 0.0934], ["O", 0.3871, 0.9148, 0.5085], ["O", 0.6706, 0.1915, 0.6179], ["O", 0.4483, 0.709, 0.1049], ["O", 0.0931, 0.103, 0.9086], ["Hf", 0.5421, 0.7109, 0.9432], ["Hf", 0.4283, 0.018, 0.9194], ["Hf", 0.2246, 0.8127, 0.4376], ["Sr", 0.9404, 0.4404, 0.3453], ["O", 0.7026, 0.7688, 0.086], ["O", 0.7999, 0.4094, 0.5418], ["O", 0.7136, 0.7333, 0.4547], ["O", 0.5055, 0.6425, 0.5094], ["N", 0.7447, 0.5995, 0.6661], ["O", 0.7791, 0.2051, 0.3467], ["Hf", 0.1392, 0.9303, 0.0122], ["Hf", 0.0681, 0.6869, 0.1623], ["O", 0.2079, 0.7936, 0.1249], ["Hf", 0.2294, 0.3984, 0.2356], ["O", 0.448, 0.1371, 0.597], ["Hf", 0.0728, 0.2238, 0.5134], ["Sr", 0.3357, 0.5181, 0.5704], ["O", 0.7908, 0.4244, 0.1929], ["O", 0.2707, 0.6256, 0.7896], ["O", 0.9775, 0.337, 0.0399], ["O", 0.853, 0.5896, 0.9659]]}, "run_times": ["r²SCAN and HSE06 on the channel's crystal in our DFT code (8 atoms): 8 s on 16 vCPUs (Intel Xeon).", "melt, quench and vibrations of the glass with PET-MAD, 6 runs (101 atoms): 3,575 to 3,692 s each on 4 vCPUs (AMD EPYC).", "r²SCAN relaxation of the glass in our DFT code, 6 runs (101 atoms): 196 to 659 s each on 16 vCPUs (AMD EPYC, Intel Xeon).", "levels of the glass in our DFT code, once with HSE06 and twice with dielectric-dependent PBE0, 6 runs (101 atoms): 480 to 1,556 s each on 16 vCPUs (AMD EPYC, Intel Xeon).", "melt and quench of the insulator on the channel with PET-MAD, 10 runs (275 atoms): 1,076 to 1,880 s each on 16 vCPUs (AMD EPYC).", "r²SCAN relaxation of the stack in our DFT code, 10 runs (371 atoms): 205 to 982 s each on 16 vCPUs (AMD EPYC, Intel Xeon)."]}